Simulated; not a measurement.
{"formula": "Pt2InBi", "space_group": "P-6m2", "property": "Bader charges", "method": {"name": "r²SCAN, with Bader's analysis of the density", "program": "our DFT code", "known_error": "In our tests on over 100 crystals, our DFT code's and VASP's mean charges of an element differed by 0.01 e in the median, and by about 0.3 e at most, in perchlorates, where our DFT code's match a calculation with all the electrons."}, "notes": ["A Bader charge is not an oxidation state: in a salt it's usually smaller, and in an alloy it also counts how the atoms share the space.", "Our own script averages the atoms' charges, and gives any maximum of the density on a bond between two like atoms of a non-metal or metalloid to those atoms.", "Electrons between the atoms, as in an electride, count as an atom's unless the density has a maximum there.", "The values leave out spin–orbit coupling."], "structure": {"cell": {"a": 4.247, "c": 5.517}, "sites": [["Pt", "2g", 0, 0, 0.2444], ["In", "1c", "1/3", "2/3", 0], ["Bi", "1f", "2/3", "1/3", 0.5]], "relaxed_in": "r²SCAN", "starting_structure": "a calculated one, made by putting other elements into a structure from the Materials Project or the Crystallography Open Database and relaxing it with the learned potential PET-OMat"}, "values": {"mean_charges_e": {"Pt": -0.81, "In": 0.88, "Bi": 0.73}, "mean_basin_volumes_Å3": {"Pt": 22.8, "In": 18.1, "Bi": 22.5}}, "ground_state": {"method": "r²SCAN", "program": "our DFT code", "energy_above_hull_meV_per_atom": 10, "magnetic_order": "none"}, "run_times": {"this_property": ["Our DFT code, r²SCAN single point with Bader charges (4 atoms, 3,072 k-points): 23 s on 4 vCPUs (AMD EPYC)."]}}